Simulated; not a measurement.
{"formula": "YTiP", "space_group": "Pnma", "property": "magnetic ground state among collinear orders", "method": {"name": "r²SCAN", "program": "dft", "known_error": "On metals with no moment on V to Ni or in an f shell in our tests, it told rightly whether a magnet has a net moment or is an antiferromagnet in 4 of 7, gave moments to 7 of 18 that have no magnetic order, and made weak magnets' moments several times too large. Its competing phases and elements may have used any of our builds. Put on one zero, their energies agreed within 0.13 meV per atom in nine of ten, but about one magnetic run in fifty ended in another state."}, "notes": ["The moments are spins alone, and a site's is that within a sphere whose radius is about 0.4 of its atom's shortest bond.", "r²SCAN can give a metal moments that are too large, or that the real one lacks, and can choose the wrong order."], "caution": "Some of these results are doubtful; see the notes after them.", "values": {"magnetic_order": "antiferromagnetic", "kind_of_order_is_decided_in_this_method": true, "net_moment_μB_per_formula_unit": 0.0, "site_moments_μB": {"Ti": [0.98, -0.98]}, "list_of_orders": [{"order": "the ground state's order (spins opposed in half of the Ti–Ti pairs at 2.73 Å, none at 4.86 Å and 2/3 at 6.19 Å)", "energy_meV_per_magnetic_atom": -6.8}, {"order": "spins opposed in none of the Ti–Ti pairs at 2.73 Å, half at 4.86 Å and half at 6.19 Å (0.8 μB on Ti)", "energy_meV_per_magnetic_atom": -6.6}, {"order": "spins opposed in half of the Ti–Ti pairs at 2.73 Å, none at 4.86 Å and all at 6.19 Å", "energy_meV_per_magnetic_atom": -4.9}, {"order": "spins opposed in none of the Ti–Ti pairs at 2.73 Å, all at 4.86 Å and all at 6.19 Å (0.7 μB on Ti)", "energy_meV_per_magnetic_atom": -1.0}, {"order": "parallel spins", "energy_meV_per_magnetic_atom": 0}, {"order": "spins opposed in all of the Ti–Ti pairs at 2.73 Å, none at 4.86 Å and none at 6.19 Å (0.7 μB on Ti)", "energy_meV_per_magnetic_atom": 39}]}, "structure": {"cell": {"a": 7.002, "b": 3.842, "c": 8.483}, "sites": [["Y", "4c", 0.0458, 0.25, 0.1692], ["Ti", "4c", 0.1263, 0.25, 0.5549], ["P", "4c", 0.2604, 0.25, 0.8668]], "relaxed_in": "r²SCAN", "starting_structure": "a calculated one from the Alexandria database"}, "ground_state": {"method": "r²SCAN", "program": "dft", "energy_above_hull_meV_per_atom": 66}, "notes_on_the_results": {"notes": ["By their coarse meshes of k-points, the list's energies can be several meV off.", "Another structure of this formula, one from OQMD in space group P4/nmm, lies 46 meV per atom below the crystal.", "Spins are opposed in half of the Ti–Ti pairs at 2.77 Å and in all at 3.84 Å. The spins form (010) layers 1.9 Å apart, two up and two down.", "This is the lowest state found from 13 collinear starts. The list's distances and energies, per Ti, are from rougher runs with fewer k-points, on the structure relaxed from parallel spins. With the two compared states relaxed and with the full k-points, this state lies 23 meV per Ti below parallel spins. The list leaves out further states, from +13.2 up.", "By our own fit to the orders' energies, the couplings compete. So a non-collinear order, which this search leaves out, may be lower.", "In its magnetic order, a distortion strains the crystal by up to 0.5% and shifts atoms by up to 0.02 Å, which is averaged out in the structure that is given.", "The ground state's bands, in r²SCAN, touch or overlap only slightly, and that functional can close a real gap."]}}